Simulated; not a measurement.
{"formula": "BiMnO(PO4)", "space_group": "P2_1/c", "property": "Bader charges", "method": {"name": "r²SCAN+U (U = 1.7 eV on Mn), with Bader's analysis of the density", "program": "our DFT code", "known_error": "In our tests on over 100 crystals, our DFT code's and VASP's mean charges of an element differed by 0.01 e in the median, and by about 0.3 e at most, in perchlorates, where our DFT code's match a calculation with all the electrons."}, "notes": ["Sites are numbered by element in the order of the structure's list, and are given only where an element's atoms differ by 0.05 e or more.", "A Bader charge is not an oxidation state: in a salt it's usually smaller, and in an alloy it also counts how the atoms share the space.", "Our own script averages the atoms' charges, and gives any maximum of the density on a bond between two like atoms of a non-metal or metalloid to those atoms.", "The values leave out spin–orbit coupling.", "The remaining notes are on the crystal's structure and ground state.", "In our tests on oxides of divalent Mn or Ni, the gap in r²SCAN with a U was mostly too narrow, by up to 1.8 eV.", "With spin–orbit coupling a gap in r²SCAN+U is usually too narrow, so it needn't be nearer the real one than the gap without.", "r²SCAN+U can choose the wrong magnetic order, or give one to a crystal that really has none."], "caution": "The crystal's structure or ground state is in some doubt; see the notes after the results.", "values": {"mean_charges_e": {"Bi": 2.0, "Mn": 1.6, "P": 3.86, "O": -1.49}, "charges_of_unlike_sites_e": {"O1": -1.57, "O2": -1.28, "O3": -1.53, "O4": -1.54, "O5": -1.54}, "mean_basin_volumes_Å3": {"Bi": 19.7, "Mn": 10.4, "P": 2.8, "O": 15.0}}, "structure": {"cell": {"a": 5.37, "b": 11.371, "c": 7.634, "beta": 112.29}, "sites": [["Bi", "4e", 0.0643, 0.0969, 0.1861], ["Mn", "4e", 0.4432, 0.0896, 0.8119], ["P", "4e", 0.1867, 0.6501, 0.9795], ["O", "4e", 0.1198, 0.172, 0.5991], ["O", "4e", 0.2347, 0.0232, 0.9852], ["O", "4e", 0.27, 0.5783, 0.838], ["O", "4e", 0.2709, 0.5823, 0.1677], ["O", "4e", 0.3179, 0.727, 0.5078]], "relaxed_in": "r²SCAN+U (U = 1.7 eV on Mn)", "starting_structure": "a measured one from the Crystallography Open Database"}, "ground_state": {"method": "r²SCAN+U", "program": "our DFT code", "energy_above_hull_meV_per_atom": 0, "magnetic_order": "antiferromagnetic"}, "notes_on_the_results": {"notes": ["The remaining notes are on the crystal's structure and ground state.", "The ground state's band edges weren't searched for again with spin–orbit coupling, so its gap with that may be too wide."]}, "run_times": {"this_property": ["Our DFT code, r²SCAN+U single point with Bader charges (64 atoms, 48 k-points, spin-polarised): 2.8 min on 16 vCPUs (AMD EPYC)."]}}